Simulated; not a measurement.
{"formula": "Pt8Ge", "space_group": "I4/mmm", "property": "orbital make-up of the electronic states", "method": {"name": "r²SCAN, with Löwdin's projections of the states", "program": "our DFT code", "known_error": "In our tests on 61 crystals, our DFT code and VASP agreed within 0.05 eV on a centre and 1 point on a share nine times in ten, but another choice of orbitals often changes a share by 10 to 60% of itself, and typically moves a centre by 0.1 eV, or by 0.3 for an early metal's d and 0.7 for a metal's p."}, "notes": ["Our DFT code projects the states on free atoms' orbitals, made orthogonal by Löwdin's method, and our own script averages over energy, so counts and shares are approximate.", "A shell's centre is the mean energy of the middle 80% of its filled states, over all its element's atoms, and its marks are the means around their 10% and 90% points. Its count includes its share of the bonds, so a formally empty shell has one too.", "Energies are from the Fermi level, and states are counted down to −12 eV, or −17 for Ge 4s and Ge 4p. A shell may have gaps between its marks, so its centre is a mean and needn't be a level. Weight in a distant band can pull a mark far out, and the centre too.", "Densities of states are of both spins, and are converged to about 5%, except beside narrow peaks and in dips. Those at the Fermi level are averaged over about 0.1 eV, so beside a steep edge they take in its tail.", "The rest of the states lies in shells that aren't named, such as most elements' outer s, or in no orbital, as between the atoms. Most metals' empty p shells aren't projected on, so their neighbours' counts and shares take in part of that weight.", "These states are calculated without spin–orbit coupling, which would split Pt 5d."], "structure": {"cell": {"a": 8.323, "c": 3.95}, "sites": [["Pt", "8h", 0.3364, 0.3364, 0], ["Pt", "8i", 0.3301, 0, 0], ["Ge", "2a", 0, 0, 0]], "relaxed_in": "r²SCAN", "starting_structure": "a calculated one from the Alexandria database"}, "values": {"filled_shells": {"Pt 5d": {"electrons_per_atom": 9.0, "centre_eV": -3.44, "lower_mark_eV": -6.2, "upper_mark_eV": -0.8}, "Ge 4s": {"electrons_per_atom": 1.5, "centre_eV": -9.57, "lower_mark_eV": -11.4, "upper_mark_eV": -1.9}, "Ge 4p": {"electrons_per_atom": 2.6, "centre_eV": -5.41, "lower_mark_eV": -7.9, "upper_mark_eV": -2.0}}, "states_at_the_fermi_level_per_eV_per_atom": 1.11, "mean_states_per_eV_per_atom_in_ranges_from_the_fermi_level": {"−1.5 to 0 eV": 1.21, "−0.3 to 0 eV": 0.98, "0 to 0.3 eV": 0.95, "0 to 1.5 eV": 0.48}, "shares_at_the_fermi_level_percent": {"Pt 5d": 91, "Ge 4s": 2, "Ge 4p": 1, "the rest": 5}, "states_at_the_fermi_level_per_eV_per_atom_of_its_element": {"Pt 5d": 1.14, "Ge 4s": 0.25, "Ge 4p": 0.12}}, "ground_state": {"method": "r²SCAN", "program": "our DFT code", "energy_above_hull_meV_per_atom": 52, "magnetic_order": "none"}, "notes_on_the_results": {"notes": ["Within 1.5 eV of the Fermi level the density of states, per eV and atom and averaged over about 0.1 eV, is highest (1.51) at −0.85 eV. Within 1.5 eV of the Fermi level it is lowest (0.21) at +1.05 eV."]}, "run_times": {"this_property": ["Our DFT code, r²SCAN single point with density of states (9 atoms, 10×10×10 k-mesh, 18×18×18 k-mesh for the density of states): 33 s on 16 vCPUs (AMD EPYC)."]}}